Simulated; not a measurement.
{"material": "Pnma HfSi(210) on I4/mmm WSi₂(001)", "family": "joints between two conductors", "design": {"substrate": "WSi2", "film": "HfSi", "fit": 1}, "method": "One abrupt interface between two stoichiometric slabs in vacuum, at 0 K, with the film strained to the substrate. Indices are on the axes of each space group's standard setting. Each crystal was relaxed beforehand in r²SCAN+rVV10 in VASP. The learned potential PET-MAD ranked its faces and endings, and with D3 chose the arrangement, and but for magnetic metals and some other magnets set the film's thinning and inner displacements and each slab's far face, which DFT holds as they are. r²SCAN+rVV10 in our DFT code (PAW, 480 eV, dipole correction) relaxed up to 6 Å on each side of the interface, and the same atoms of each slab alone, for up to three pairs of endings. The values are those of the pair with the highest work of separation less the cost of its two cuts, which is the potential's less what the bare slabs gain in DFT.", "check_against_measurements": {"summary": "The works were compared with published values for 30 pairs. The 6 pairs of solid elements, whose values rest on estimated surface energies, were 0.27 J/m² off (root mean square), but the 24 of a metal on a carbide, nitride or boride, mostly measured as liquid drops and then raised by 28% (the median by which the solid metals' calculated surface energies exceed their liquids' measured surface tensions), were 1.3 J/m² too high on average, and their differences hardly beat predicting none (1.15 against 1.26 J/m²). The work functions of 41 faces, nearly all of elements, were 0.31 eV off, and 0.11 eV too low on average. Works between other compounds, and the distance, are unchecked. About a fifth of the library was added after this comparison: most of its magnets, ordered alloys and semimetals, every crystal of over 24 atoms, and those with Pr, Nd or a noble gas.", "properties": {"work of separation": {"bar": "missed, with an error in a change of 1.18 J/m², against a bar of 0.45 and 1.44 for predicting no change", "least_change_taken_as_resolved": "1.45 J/m²"}, "contact potential": {"bar": "missed, with an error in a change of 0.41 eV, against a bar of 0.30 and 0.82 for predicting no change", "least_change_taken_as_resolved": "0.45 eV"}}}, "warnings": ["Nothing tests how far the two crystals would react in time, or whether this interface could be grown. Other faces, endings or oxygen contents can give very different values."], "substrate": {"formula": "WSi2", "space_group": "I4/mmm", "lattice_lengths_A": [3.204, 3.204, 7.795], "face": "(001)", "cells_in_the_ending": 1, "outer_planes_before_relaxing": "Si, W at 1.3 Å, Si at 2.6 Å", "on_the_relaxed_bare_face": "each element's outermost atom lies at a depth of 0.0 Å for Si and 1.2 Å for W", "bare_work_function_eV": 4.61}, "film": {"formula": "HfSi", "space_group": "Pnma", "lattice_lengths_A": [6.853, 3.761, 5.218], "face": "(210)", "cells_in_the_ending": 1, "outer_planes_before_relaxing": "Hf₂Si₂, Hf₂Si₂ at 0.8 Å, Hf₂Si₂ at 2.6 Å", "on_the_relaxed_bare_face": "each element's outermost atom lies at a depth of 0.0 Å for Si and 0.4 Å for Hf", "note": "The lattice lengths are the unstrained crystal's, and the bare levels the strained film's.", "bare_work_function_eV": 4.17}, "fit": "2 cells of HfSi(210) on 10 of WSi₂(001), with [001] along [130], in 102.6 Å² and 170 atoms; the film is strained by −0.4% and −2.9% in the plane and +0.9% along its normal", "values": {"work_of_separation_J_per_m2": 2.73, "shortest_distance_across_A": 2.27, "contact_potential_eV": -0.45}, "standard_errors": {}, "definitions": {"work_of_separation_J_per_m2": "The energy to part the interface into two relaxed slabs, with the film still strained.", "shortest_distance_across_A": "The shortest distance between an atom of the substrate and one of the film.", "contact_potential_eV": "The film's work function less the substrate's, on the bare faces that join."}, "search": ["the learned potential PET-MAD, with D3's dispersion, relaxed 32 placings, and has a work of separation of 2.85 J/m² for this one", "WSi₂ ends, before relaxing and in one cell of its face, in Si, W at 1.3 Å, Si at 2.6 Å", "HfSi ends, before relaxing and in one cell of its face, in Hf₂Si₂, Hf₂Si₂ at 0.8 Å, Hf₂Si₂ at 2.6 Å"], "other_endings": [], "bonding": "shortest distance across 2.27 Å (Si–Si, the film's atom first); contacts within 1.17 times their covalent radii and 0.7 Å of both atoms' shortest: Si–Si 5.8 per nm² at 2.27–2.57 Å, Hf–Si 13.6 per nm² at 2.52–3.17 Å, Si–W 1.0 per nm² at 2.94 Å, Hf–W 1.0 per nm² at 3.64 Å", "structure": {"cell_A": [[3.204, 9.611, 0.0], [-9.611, 3.204, 0.0], [0.0, 0.0, 38.4]], "symbols": "Si W Si Si W Si Si W Si Si W Si Si W Si Si W Si Si W Si Si W Si Si W Si Si W Si Si W Si Si W Si Si W Si Si W Si Si W Si Si W Si Si W Si Si W Si Si W Si Si W Si Si W Si Si W Si Si W Si Si W Si Si W Si Si W Si Si W Si Si W Si Si W Si Si W Si Si Si Hf Hf Hf Hf Si Si Si Si Hf Hf Hf Hf Si Si Si Si Hf Hf Hf Hf Si Si Si Si Hf Hf Hf Hf Si Si Si Si Hf Hf Hf Hf Si Si Si Si Hf Hf Hf Hf Si Si Si Si Hf Hf Hf Hf Si Si Si Si Hf Hf Hf Hf Si Si Si Si Hf Hf Hf Hf Si Si Si Si Hf Hf Hf Hf Si Si", "substrate_atoms": 90, "positions_from_the_learned_potential_A": [[-4.8, 4.8, 7.54], [-6.4, 3.2, 8.82], [-4.8, 4.8, 10.07], [-6.41, 3.2, 11.38], [-4.81, 4.81, 12.67], [-6.4, 3.22, 13.95], [-4.79, 4.79, 15.3], [-6.41, 3.21, 16.5], [-4.82, 4.79, 17.9], [-4.8, 8.01, 7.54], [-6.4, 6.41, 8.82], [-4.8, 8.01, 10.07], [-6.41, 6.41, 11.38], [-4.81, 8.01, 12.67], [-6.4, 6.41, 13.96], [-4.81, 8.02, 15.22], [-6.37, 6.45, 16.51], [-4.66, 8.15, 17.7], [-4.8, 11.21, 7.54], [-6.4, 9.61, 8.82], [-4.8, 11.21, 10.07], [-6.41, 9.61, 11.38], [-4.81, 11.21, 12.67], [-6.42, 9.61, 13.96], [-4.82, 11.23, 15.25], [-6.42, 9.63, 16.58], [-4.7, 11.11, 17.84], [-1.6, 4.8, 7.54], [-3.2, 3.2, 8.82], [-1.6, 4.8, 10.07], [-3.2, 3.2, 11.38], [-1.6, 4.81, 12.67], [-3.19, 3.21, 13.97], [-1.59, 4.79, 15.31], [-3.19, 3.18, 16.55], [-1.66, 4.83, 17.89], [-1.6, 8.01, 7.54], [-3.2, 6.41, 8.82], [-1.6, 8.01, 10.07], [-3.2, 6.41, 11.38], [-1.6, 8.01, 12.67], [-3.2, 6.39, 13.95], [-1.6, 7.97, 15.24], [-3.2, 6.41, 16.53], [-1.77, 8.17, 17.76], [-4.8, 1.6, 7.54], [-3.2, 9.61, 8.82], [-1.6, 11.21, 10.07], [-3.2, 9.61, 11.38], [-4.81, 1.6, 12.67], [-3.2, 9.62, 13.92], [-4.78, 1.64, 15.21], [-3.2, 9.66, 16.44], [-1.62, 11.13, 17.72], [-8.0, 4.8, 7.54], [-9.61, 3.2, 8.82], [-8.01, 4.8, 10.07], [-6.41, 12.81, 11.38], [-8.01, 4.81, 12.67], [3.2, 9.61, 13.96], [-8.01, 4.82, 15.27], [-6.39, 12.79, 16.55], [-7.84, 4.85, 17.76], [-8.0, 8.01, 7.54], [0.0, 3.2, 8.82], [-8.01, 8.01, 10.07], [0.0, 3.2, 11.38], [1.6, 4.81, 12.67], [0.0, 3.2, 13.98], [1.58, 4.81, 15.31], [-0.0, 3.17, 16.62], [-7.96, 7.93, 17.88], [1.61, 8.01, 7.54], [0.0, 6.41, 8.82], [1.61, 8.01, 10.07], [0.0, 6.41, 11.38], [1.6, 8.01, 12.67], [-0.0, 6.4, 13.98], [1.61, 7.99, 15.27], [-0.03, 6.41, 16.59], [1.55, 8.13, 17.8], [-1.6, 1.6, 7.54], [0.0, 9.61, 8.82], [-1.6, 1.6, 10.07], [0.0, 9.61, 11.38], [-1.6, 1.6, 12.67], [0.01, 9.61, 13.94], [-1.59, 1.59, 15.28], [-0.04, 9.59, 16.44], [-1.67, 1.38, 17.82], [-4.94, 10.48, 30.86], [0.2, 9.9, 30.85], [2.72, 9.17, 30.44], [-2.49, 9.55, 30.44], [-5.2, 7.81, 29.92], [-0.01, 7.38, 29.93], [-7.07, 9.72, 30.04], [-2.64, 6.97, 30.04], [2.07, 8.08, 28.14], [-2.36, 10.82, 28.14], [0.18, 10.0, 28.02], [-5.02, 10.41, 28.02], [-7.74, 8.63, 27.48], [-2.53, 8.25, 27.48], [-0.02, 7.32, 27.28], [-5.18, 7.88, 27.28], [-0.47, 8.95, 25.61], [-4.93, 11.65, 25.61], [-2.37, 10.85, 25.45], [2.04, 8.05, 25.45], [-0.7, 6.3, 24.92], [-5.11, 9.11, 24.92], [-2.6, 8.21, 24.77], [-7.75, 8.71, 24.76], [-3.04, 9.8, 22.99], [2.12, 9.29, 23.06], [-4.94, 11.71, 22.9], [-0.53, 8.9, 22.92], [-3.25, 7.16, 22.31], [1.96, 6.74, 22.36], [-5.12, 9.05, 22.19], [-0.7, 6.35, 22.24], [-5.59, 10.63, 20.43], [-0.44, 10.19, 20.51], [2.12, 9.38, 20.33], [-3.08, 9.72, 20.08], [-5.91, 7.93, 19.89], [-0.49, 7.62, 19.9], [1.96, 6.67, 19.6], [-3.35, 7.03, 19.38], [-6.54, 5.67, 30.86], [-1.4, 5.1, 30.85], [1.12, 4.37, 30.44], [-4.09, 4.75, 30.44], [-6.8, 3.01, 29.92], [-1.61, 2.58, 29.93], [-8.67, 4.92, 30.04], [-4.24, 2.17, 30.04], [0.46, 3.27, 28.14], [-3.96, 6.01, 28.14], [-1.42, 5.2, 28.02], [-6.62, 5.61, 28.02], [-9.34, 3.83, 27.48], [-4.13, 3.44, 27.48], [-1.63, 2.51, 27.28], [-6.78, 3.07, 27.28], [-2.07, 4.14, 25.61], [-6.54, 6.85, 25.61], [-3.97, 6.05, 25.45], [0.44, 3.25, 25.45], [-2.3, 1.5, 24.92], [-6.71, 4.3, 24.92], [-4.21, 3.4, 24.77], [-9.35, 3.9, 24.76], [-4.65, 5.04, 23.12], [0.52, 4.48, 23.07], [-6.53, 6.91, 22.92], [-2.14, 4.11, 22.9], [-4.85, 2.33, 22.43], [0.35, 1.94, 22.36], [-6.75, 4.24, 22.25], [-2.29, 1.55, 22.23], [-7.24, 5.81, 20.52], [-2.03, 5.39, 20.43], [0.49, 4.56, 20.38], [-4.71, 4.98, 20.56], [-7.48, 3.21, 19.84], [-2.22, 2.87, 19.88], [0.26, 1.96, 19.57], [-4.9, 2.48, 19.78]], "relaxed_positions_A": [[-4.8, 4.8, 7.54], [-6.4, 3.2, 8.82], [-4.8, 4.8, 10.07], [-6.41, 3.2, 11.38], [-4.81, 4.81, 12.67], [-6.41, 3.21, 13.97], [-4.8, 4.79, 15.3], [-6.42, 3.21, 16.53], [-4.82, 4.8, 17.91], [-4.8, 8.01, 7.54], [-6.4, 6.41, 8.82], [-4.8, 8.01, 10.07], [-6.41, 6.41, 11.38], [-4.81, 8.01, 12.67], [-6.4, 6.41, 13.97], [-4.81, 8.03, 15.23], [-6.36, 6.47, 16.55], [-4.66, 8.14, 17.7], [-4.8, 11.21, 7.54], [-6.4, 9.61, 8.82], [-4.8, 11.21, 10.07], [-6.41, 9.61, 11.38], [-4.81, 11.21, 12.67], [-6.41, 9.61, 13.97], [-4.81, 11.23, 15.26], [-6.42, 9.61, 16.58], [-4.7, 11.07, 17.86], [-1.6, 4.8, 7.54], [-3.2, 3.2, 8.82], [-1.6, 4.8, 10.07], [-3.2, 3.2, 11.38], [-1.6, 4.81, 12.67], [-3.18, 3.21, 13.98], [-1.59, 4.79, 15.32], [-3.17, 3.18, 16.61], [-1.68, 4.85, 17.94], [-1.6, 8.01, 7.54], [-3.2, 6.41, 8.82], [-1.6, 8.01, 10.07], [-3.2, 6.41, 11.38], [-1.6, 8.01, 12.67], [-3.2, 6.39, 13.96], [-1.59, 7.97, 15.25], [-3.19, 6.41, 16.54], [-1.78, 8.15, 17.76], [-4.8, 1.6, 7.54], [-3.2, 9.61, 8.82], [-1.6, 11.21, 10.07], [-3.2, 9.61, 11.38], [-4.81, 1.6, 12.67], [-3.19, 9.62, 13.93], [-4.78, 1.64, 15.22], [-3.18, 9.65, 16.46], [-1.64, 11.15, 17.72], [-8.0, 4.8, 7.54], [-9.61, 3.2, 8.82], [-8.01, 4.8, 10.07], [-6.41, 12.81, 11.38], [-8.01, 4.81, 12.67], [3.2, 9.61, 13.98], [-8.0, 4.82, 15.28], [-6.38, 12.78, 16.6], [-7.84, 4.88, 17.76], [-8.0, 8.01, 7.54], [0.0, 3.2, 8.82], [-8.01, 8.01, 10.07], [0.0, 3.2, 11.38], [1.6, 4.81, 12.67], [0.0, 3.2, 13.99], [1.57, 4.8, 15.32], [0.0, 3.17, 16.65], [-7.94, 7.95, 17.87], [1.61, 8.01, 7.54], [0.0, 6.41, 8.82], [1.61, 8.01, 10.07], [0.0, 6.41, 11.38], [1.6, 8.01, 12.67], [0.0, 6.4, 13.98], [1.63, 8.0, 15.28], [-0.02, 6.4, 16.67], [1.57, 8.11, 17.81], [-1.6, 1.6, 7.54], [0.0, 9.61, 8.82], [-1.6, 1.6, 10.07], [0.0, 9.61, 11.38], [-1.6, 1.6, 12.67], [0.0, 9.61, 13.95], [-1.59, 1.58, 15.29], [-0.02, 9.57, 16.47], [-1.65, 1.41, 17.82], [-4.96, 10.47, 30.88], [0.19, 9.9, 30.87], [2.71, 9.17, 30.46], [-2.5, 9.55, 30.46], [-5.21, 7.81, 29.95], [-0.02, 7.38, 29.95], [-7.08, 9.72, 30.06], [-2.65, 6.97, 30.06], [2.05, 8.08, 28.16], [-2.37, 10.81, 28.16], [0.17, 10.0, 28.04], [-5.03, 10.41, 28.05], [-7.75, 8.63, 27.5], [-2.54, 8.25, 27.5], [-0.04, 7.32, 27.3], [-5.19, 7.87, 27.3], [-0.48, 8.95, 25.63], [-4.95, 11.65, 25.63], [-2.38, 10.85, 25.47], [2.02, 8.05, 25.48], [-0.71, 6.3, 24.94], [-5.12, 9.1, 24.94], [-2.62, 8.2, 24.79], [-7.76, 8.71, 24.78], [-3.08, 9.82, 23.01], [2.08, 9.29, 23.06], [-4.99, 11.71, 22.91], [-0.57, 8.91, 22.94], [-3.32, 7.18, 22.34], [1.89, 6.75, 22.36], [-5.19, 9.06, 22.19], [-0.76, 6.38, 22.26], [-5.67, 10.68, 20.45], [-0.54, 10.2, 20.51], [2.02, 9.41, 20.32], [-3.16, 9.75, 20.1], [-5.98, 7.98, 19.86], [-0.59, 7.62, 19.92], [1.87, 6.71, 19.63], [-3.4, 7.02, 19.4], [-6.56, 5.67, 30.88], [-1.41, 5.1, 30.87], [1.11, 4.36, 30.46], [-4.11, 4.74, 30.46], [-6.82, 3.0, 29.95], [-1.62, 2.57, 29.95], [-8.68, 4.91, 30.06], [-4.26, 2.17, 30.06], [0.45, 3.27, 28.16], [-3.98, 6.01, 28.16], [-1.43, 5.19, 28.04], [-6.64, 5.6, 28.05], [-9.35, 3.82, 27.5], [-4.14, 3.44, 27.5], [-1.64, 2.51, 27.3], [-6.79, 3.07, 27.3], [-2.08, 4.14, 25.63], [-6.55, 6.85, 25.63], [-3.99, 6.04, 25.47], [0.42, 3.25, 25.48], [-2.31, 1.5, 24.94], [-6.72, 4.3, 24.94], [-4.22, 3.4, 24.79], [-9.36, 3.9, 24.78], [-4.7, 5.05, 23.14], [0.46, 4.48, 23.06], [-6.6, 6.92, 22.94], [-2.19, 4.12, 22.92], [-4.93, 2.35, 22.42], [0.28, 1.95, 22.33], [-6.82, 4.25, 22.26], [-2.37, 1.57, 22.23], [-7.31, 5.86, 20.53], [-2.14, 5.38, 20.48], [0.39, 4.6, 20.33], [-4.8, 5.0, 20.57], [-7.55, 3.25, 19.84], [-2.32, 2.88, 19.88], [0.18, 1.99, 19.52], [-4.99, 2.53, 19.76]], "largest_force_eV_per_A": 0.046}, "run_times": ["structure search with the learned potential PET-MAD and D3 (170 atoms): 182 s on 16 vCPUs (Intel Xeon).", "r²SCAN+rVV10 relaxation of a slab in our DFT code, 3 runs (80 to 170 atoms): 80 to 527 s each on 16 vCPUs (AMD EPYC, Intel Xeon).", "r²SCAN+rVV10 single point of a slab in our DFT code, 3 runs (80 to 170 atoms): 48 to 541 s each on 16 vCPUs (AMD EPYC)."]}